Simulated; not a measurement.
{"formula": "La3GeTe2", "space_group": "Immm", "property": "electric field gradients and quadrupole couplings", "method": {"name": "r²SCAN+rVV10", "program": "dft", "known_error": "In our tests on 74 crystals, 83 quadrupole couplings of various elements lay typically 10% from the measured ones, and within 25% four times in five, though small ones can be far off."}, "notes": ["The gradients are for atoms at rest. Vzz is the tensor's principal value of largest size. A coupling is the size of eQVzz/h, for the isotope's tabulated quadrupole moment Q (Stone, IAEA, INDC(NDS)-0833, 2021). A site's number counts its element's sites in the structure's order.", "Spin–orbit coupling is left out, which can move the gradients at and beside Te. In our tests it moved some heavy elements' by next to nothing, and Bi's in Bi₂Se₃ by over half."], "caution": "Some of these results are doubtful; see the notes after them.", "values": {"sites": {"La1": {"Vzz_1e21_V_per_m2": -8.53, "asymmetry": 0.03, "Vzz_axis": "along b (towards a neighbouring Ge)", "isotope": "139La", "quadrupole_coupling_size_MHz": 42.5, "highest_NQR_line_MHz": 9.11}, "La2": {"Vzz_1e21_V_per_m2": 3.06, "asymmetry": 0.23, "Vzz_axis": "along b (towards a neighbouring Te)", "isotope": "139La", "quadrupole_coupling_size_MHz": 15.3, "highest_NQR_line_MHz": 3.25}, "Ge": {"Vzz_1e21_V_per_m2": 3.64, "asymmetry": 0.6, "isotope": "73Ge", "quadrupole_coupling_size_MHz": 17.2, "highest_NQR_line_MHz": 2.79}, "Te": {"Vzz_1e21_V_per_m2": -3.61, "asymmetry": 0.1}}}, "structure": {"cell": {"a": 4.501, "b": 6.39, "c": 13.713}, "sites": [["La", "2a", 0, 0, 0], ["La", "4i", 0, 0, 0.349], ["Ge", "2d", 0.5, 0, 0.5], ["Te", "4j", 0.5, 0, 0.1715]], "relaxed_in": "r²SCAN+rVV10", "starting_structure": "a calculated one, made by putting other elements into a structure from the Materials Project or the Crystallography Open Database and relaxing it with the learned potential PET-OMat"}, "ground_state": {"method": "r²SCAN+rVV10", "program": "dft", "energy_above_hull_meV_per_atom": 14, "magnetic_order": "none"}, "notes_on_the_results": {"notes": ["At Ge and Te, a coarser mesh of k-points may change the gradient by up to a quarter, or by 0.04 × 10²¹ V/m² where it is small.", "The remaining notes are on the crystal's structure and ground state.", "The crystal lies 14 meV per atom above another structure of this formula, one from Alexandria in space group Fddd."]}, "run_times": {"this_property": ["r²SCAN+rVV10 single point with electric field gradients, 2 runs (6 atoms): 14 s (960 k-points) and 21 s (1,944 k-points) on 16 vCPUs (AMD EPYC)."]}}